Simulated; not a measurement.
{"formula": "C12H11Br4NO2", "space_group": "P2_1", "property": "electric field gradients and quadrupole couplings", "method": {"name": "r²SCAN+rVV10", "program": "dft", "known_error": "In our tests on 74 crystals, 83 quadrupole couplings of various elements lay typically 10% from the measured ones, and within 25% four times in five, though small ones can be far off."}, "notes": ["The gradients are for atoms at rest. Vzz is the tensor's principal value of largest size. A coupling is the size of eQVzz/h, for the isotope's tabulated quadrupole moment Q (Stone, IAEA, INDC(NDS)-0833, 2021). A site's number counts its element's sites in the structure's order.", "Our tests had no ²H, and no ¹⁴N in a molecule. Where water or a CH₃, NH₃ or NH₄ group turns, a measured coupling is an average, and can be far smaller.", "The remaining notes are on the crystal's structure and ground state.", "In a crystal of molecules, the gap in r²SCAN+rVV10 was typically 35 to 45% narrower than by G₀W₀ in our tests."], "caution": "Some of these results are doubtful; see the notes after them.", "structure": {"cell": {"a": 6.164, "b": 13.247, "c": 9.092, "beta": 106.71}, "sites": [["C", "2a", 0.006, 0, 0.2611], ["C", "2a", 0.1134, 0.3876, 0.3556], ["C", "2a", 0.1967, 0.0581, 0.2246], ["C", "2a", 0.205, 0.2053, 0.359], ["C", "2a", 0.2494, 0.0206, 0.0825], ["C", "2a", 0.2845, 0.3143, 0.3543], ["C", "2a", 0.3202, 0.7733, 0.4581], ["C", "2a", 0.3751, 0.1276, 0.4586], ["C", "2a", 0.3676, 0.7325, 0.3167], ["C", "2a", 0.3928, 0.6645, 0.4513], ["C", "2a", 0.4632, 0.3469, 0.2774], ["C", "2a", 0.4763, 0.8489, 0.5527], ["H", "2a", 0.0216, 0.5237, 0.6308], ["H", "2a", 0.0456, 0.9196, 0.2685], ["H", "2a", 0.0569, 0.2088, 0.4024], ["H", "2a", 0.0962, 0.0164, -0.0139], ["H", "2a", 0.1507, 0.5109, 0.831], ["H", "2a", 0.1429, 0.7864, 0.4489], ["H", "2a", 0.2621, 0.6074, 0.4385], ["H", "2a", 0.2953, 0.0927, 0.5395], ["H", "2a", 0.3224, 0.9451, 0.1036], ["H", "2a", 0.3701, 0.0709, 0.0533], ["H", "2a", 0.4687, 0.9228, 0.4996], ["O", "2a", 0.1427, 0.1637, 0.2093], ["O", "2a", 0.4004, 0.055, 0.3496], ["N", "2a", 0.0192, 0.9468, 0.6338], ["Br", "2a", 0.1197, 0.714, 0.1338], ["Br", "2a", 0.3619, 0.2737, 0.7341], ["Br", "2a", 0.3926, 0.7518, 0.8218], ["Br", "2a", 0.411, 0.4741, 0.171]], "relaxed_in": "r²SCAN+rVV10", "starting_structure": "a measured one from the Crystallography Open Database"}, "values": {"sites": {"C1": {"Vzz_1e21_V_per_m2": 0.55, "asymmetry": 0.47}, "C2": {"Vzz_1e21_V_per_m2": -3.42, "asymmetry": 0.03}, "C3": {"Vzz_1e21_V_per_m2": -4.1, "asymmetry": 0.94}, "C4": {"Vzz_1e21_V_per_m2": 2.98, "asymmetry": 0.72}, "C5": {"Vzz_1e21_V_per_m2": 0.89, "asymmetry": 0.15}, "C6": {"Vzz_1e21_V_per_m2": 2.21, "asymmetry": 0.91}, "C7": {"Vzz_1e21_V_per_m2": 1.82, "asymmetry": 0.25}, "C8": {"Vzz_1e21_V_per_m2": 3.28, "asymmetry": 0.45}, "C9": {"Vzz_1e21_V_per_m2": -5.2, "asymmetry": 0.34}, "C10": {"Vzz_1e21_V_per_m2": 1.65, "asymmetry": 0.27}, "C11": {"Vzz_1e21_V_per_m2": -4.35, "asymmetry": 0.27}, "C12": {"Vzz_1e21_V_per_m2": 2.06, "asymmetry": 0.6}, "H1": {"Vzz_1e21_V_per_m2": 2.79, "asymmetry": 0.04, "isotope": "2H", "quadrupole_coupling_size_MHz": 0.193, "highest_NQR_line_MHz": 0.147}, "H2": {"Vzz_1e21_V_per_m2": 2.83, "asymmetry": 0.03, "isotope": "2H", "quadrupole_coupling_size_MHz": 0.196, "highest_NQR_line_MHz": 0.148}, "H3": {"Vzz_1e21_V_per_m2": 2.59, "asymmetry": 0.04, "isotope": "2H", "quadrupole_coupling_size_MHz": 0.179, "highest_NQR_line_MHz": 0.136}, "H4": {"Vzz_1e21_V_per_m2": 2.8, "asymmetry": 0.03, "isotope": "2H", "quadrupole_coupling_size_MHz": 0.193, "highest_NQR_line_MHz": 0.147}, "H5": {"Vzz_1e21_V_per_m2": 2.81, "asymmetry": 0.03, "isotope": "2H", "quadrupole_coupling_size_MHz": 0.194, "highest_NQR_line_MHz": 0.147}, "H6": {"Vzz_1e21_V_per_m2": 2.8, "asymmetry": 0.06, "isotope": "2H", "quadrupole_coupling_size_MHz": 0.193, "highest_NQR_line_MHz": 0.148}, "H7": {"Vzz_1e21_V_per_m2": 2.75, "asymmetry": 0.07, "isotope": "2H", "quadrupole_coupling_size_MHz": 0.19, "highest_NQR_line_MHz": 0.146}, "H8": {"Vzz_1e21_V_per_m2": 2.49, "asymmetry": 0.03, "isotope": "2H", "quadrupole_coupling_size_MHz": 0.172, "highest_NQR_line_MHz": 0.13}, "H9": {"Vzz_1e21_V_per_m2": 2.8, "asymmetry": 0.04, "isotope": "2H", "quadrupole_coupling_size_MHz": 0.194, "highest_NQR_line_MHz": 0.147}, "H10": {"Vzz_1e21_V_per_m2": 2.85, "asymmetry": 0.03, "isotope": "2H", "quadrupole_coupling_size_MHz": 0.197, "highest_NQR_line_MHz": 0.149}, "H11": {"Vzz_1e21_V_per_m2": 2.62, "asymmetry": 0.08, "isotope": "2H", "quadrupole_coupling_size_MHz": 0.181, "highest_NQR_line_MHz": 0.139}, "O1": {"Vzz_1e21_V_per_m2": -19.3, "asymmetry": 0.87, "isotope": "17O", "quadrupole_coupling_size_MHz": 11.9, "highest_NQR_line_MHz": 3.22}, "O2": {"Vzz_1e21_V_per_m2": -18.9, "asymmetry": 0.86, "isotope": "17O", "quadrupole_coupling_size_MHz": 11.7, "highest_NQR_line_MHz": 3.17}, "N": {"Vzz_1e21_V_per_m2": -7.98, "asymmetry": 0.15, "isotope": "14N", "quadrupole_coupling_size_MHz": 3.94, "highest_NQR_line_MHz": 3.1}, "Br1": {"Vzz_1e21_V_per_m2": 80.8, "asymmetry": 0.05, "Vzz_axis": "towards a neighbouring C", "isotope": "79Br", "quadrupole_coupling_size_MHz": 603, "highest_NQR_line_MHz": 302}, "Br2": {"Vzz_1e21_V_per_m2": 80.3, "asymmetry": 0.03, "Vzz_axis": "towards a neighbouring C", "isotope": "79Br", "quadrupole_coupling_size_MHz": 600, "highest_NQR_line_MHz": 300}, "Br3": {"Vzz_1e21_V_per_m2": 86.2, "asymmetry": 0.03, "Vzz_axis": "towards a neighbouring C", "isotope": "79Br", "quadrupole_coupling_size_MHz": 643, "highest_NQR_line_MHz": 322}, "Br4": {"Vzz_1e21_V_per_m2": 83.9, "asymmetry": 0.05, "Vzz_axis": "towards a neighbouring C", "isotope": "79Br", "quadrupole_coupling_size_MHz": 626, "highest_NQR_line_MHz": 313}}}, "ground_state": {"method": "r²SCAN+rVV10", "program": "dft", "energy_above_hull_meV_per_atom": 377, "magnetic_order": "none"}, "notes_on_the_results": {"notes": ["By Löwdin's projections, Br1's p orbital along the axis of Vzz holds 1.16 electrons, and the two across it 1.94 each on average; Br3's p orbital along the axis of Vzz holds 1.14 electrons, and the two across it 1.94 each on average; Br4's p orbital along the axis of Vzz holds 1.15 electrons, and the two across it 1.95 each on average. These counts move charge from anions to cations, so they compare only between sites with like neighbours, and to about 0.03 electron. In our tests such counts followed large changes of a gradient, but not always those of about 10%.", "Where the asymmetry is near 1, Vzz's sign and axis say little."]}, "run_times": {"this_property": ["r²SCAN+rVV10 single point with electric field gradients (60 atoms, 60 k-points): 31 s on 16 vCPUs (AMD EPYC).", "r²SCAN+rVV10 single point (60 atoms, 60 k-points): 53 s on 16 vCPUs (Intel Xeon).", "Together these used 22 vCPU-minutes."]}}